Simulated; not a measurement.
{"material": "amorphous SiO₂/largely crystalline HfO₂ with an oxide layer of 75% Ca and 25% Ra", "family": "dipole layers between amorphous silica and largely crystalline hafnia", "design": {"dopant": "Ca", "codopant": "Ra", "share": 25}, "added_cations_1e14_per_cm2": {"Ca": 5.44, "Ra": 1.81}, "method": "Learned potentials made this structure. NEP89 quenched the two films, and PET-MAD relaxed them, and then, with every mass set to 25 u, melted the middle of the stack at 5000 K, held it at 3200 K for 4.5 ps, cooled it to 1400 K in 9 ps and then to 100 K, and relaxed it. r²SCAN at 500 eV (PAW, Γ point, dipole correction) then relaxed it for up to 12 steps, towards 0.12 eV/Å. Atoms tagged 0 stayed where the potentials put them, and those tagged 2 moved as one body. The undoped stacks' and crystalline oxides' values were calculated beforehand in the DFT code, with the same PAW files. A threshold shift is the vacuum step of a blank, which is the same stack with a layer of HfO₂, less this stack's.", "check_against_measurements": "This method missed its check: for six elements, differences between mean shifts were 0.32 V off, where 0.25 was allowed and predicting no change gives 0.44. That supports a large change's direction, and not its size. The other quantities are unchecked. No measured shift was compared for Ca. No measured shift was compared for Ra.", "limits": "There is no silicon channel, gate metal or fixed charge, and the layer was put at the interface by hand. The potentials have no explicit long-range electrostatics. PET-MAD's energies favour large dipoles more than r²SCAN's do, so it probably exaggerates differences between layers. The slab's free faces can set its gap. The melt's height is fixed by an assumed volume for each oxide, which the added thickness mostly repeats.", "note": "This is one small glass. Its step scatters from glass to glass by 0.6 to 1.2 V, depending on the layer, so only the mean of many is a prediction. A state's shares are as the DFT code divides it among the atoms, and another division would give other shares.", "zero_of_the_shifts": "The blank only adds HfO₂ to HfO₂, which should shift nothing, yet its vacuum step lies 0.26 ± 0.05 V from that of the stack with no layer, for an unknown cause. So the zero of these shifts is unsure by about that much, and those from the blank were mostly more negative than the measured ones.", "threshold_shift_of_all_cells_V": {"mean": -1.107, "standard_error": 0.083, "cells": 127, "mean_from_the_stack_with_no_layer": -0.846}, "r2SCAN": {"vacuum_step_hafnia_less_silica_eV": -0.659, "slab_gap_eV": 3.857, "highest_filled_state_shares": {"Si": 0.0, "O": 0.94, "Hf": 0.04, "Ca": 0.02, "Ra": 0.01}, "lowest_empty_state_shares": {"Si": 0.05, "O": 0.59, "Hf": 0.15, "Ca": 0.08, "Ra": 0.13}, "threshold_shift_V": -1.125, "largest_force_left_eV_per_angstrom": 0.111, "dopants": {"Ca": {"effective_coordination_number": 4.34, "oxygen_bond_angstrom": 2.341, "share_of_its_oxygens_on_Si": 0.75, "share_of_its_oxygens_on_Hf": 0.35}, "Ra": {"effective_coordination_number": 5.32, "oxygen_bond_angstrom": 2.776, "share_of_its_oxygens_on_Si": 0.38, "share_of_its_oxygens_on_Hf": 0.69}}, "Si_O_Si_bridges": 42, "oxygens_on_one_Si": 13, "O_O_bonds": 0}, "structure_from_the_learned_potentials": {"cell_angstrom": [10.5, 10.5, 29.0], "elements": "Si Si Si O O Si O Si O O O O O Si O Si O Si O O O Si O O Si O O O O O Si Si Si O Si Si O Si O O O O Si O Si O O O O O Si Si O O O Si Si O O O Si O O Si O O O O O O O O O O Hf O Hf Hf Hf O O Hf O O O O O O Hf Hf O Hf Hf O O Hf Hf O O Hf Hf Hf O O O Hf O Hf O Hf Hf O O O O O Hf O O Hf O O O O O O O O O O Hf O O O O O Hf O O Hf O O O Hf Ca Ca Ra O O O Ca Ca O Ca O O O Ca O Ra", "tags": "0111111110000101010111011111001000110011111001111100000000010000100101112111222211211221122121221212212121112212111211221111212112112221212222211111111111111111", "positions_angstrom": [[6.223, 4.49, 6.577], [6.374, 4.36, 9.674], [8.486, 2.259, 10.443], [2.514, 2.55, 15.345], [8.871, 7.062, 12.934], [1.484, 5.603, 10.642], [0.932, 5.081, 9.238], [10.385, 7.228, 12.344], [10.377, 8.133, 10.994], [4.187, 0.811, 5.926], [7.568, 8.087, 6.028], [6.368, 3.982, 8.104], [7.666, 4.291, 5.829], [4.701, 7.263, 12.346], [9.73, 7.758, 7.509], [4.019, 4.357, 11.664], [4.166, 2.169, 8.12], [7.898, 0.046, 14.575], [9.373, 4.705, 7.763], [8.958, 2.013, 12.004], [1.03, 1.414, 12.632], [10.015, 1.77, 13.183], [4.89, 8.663, 6.381], [0.434, 5.738, 11.899], [7.546, 7.959, 12.621], [6.982, 5.833, 9.951], [7.426, 8.194, 11.017], [7.401, 0.7, 10.717], [3.679, 10.112, 8.22], [10.27, 10.38, 7.236], [7.596, 0.311, 9.152], [9.988, 9.17, 8.25], [6.169, 7.696, 6.837], [6.127, 0.39, 8.402], [6.45, 7.365, 9.991], [2.711, 3.775, 16.362], [9.416, 6.224, 5.479], [9.2, 7.764, 5.974], [9.797, 3.305, 10.126], [4.127, 3.071, 12.586], [3.903, 8.324, 13.217], [0.814, 7.904, 13.441], [1.359, 8.529, 10.366], [8.571, 9.499, 8.927], [10.389, 3.931, 8.776], [5.001, 7.488, 10.746], [8.536, 1.629, 8.88], [7.162, 3.267, 10.58], [2.15, 7.068, 10.4], [6.749, 1.144, 14.286], [9.216, 4.729, 6.133], [3.746, 9.859, 6.6], [6.428, 7.874, 8.46], [5.076, 3.48, 5.971], [2.205, 9.547, 6.059], [0.645, 10.102, 5.903], [0.906, 2.618, 6.234], [0.977, 9.071, 8.87], [0.717, 1.18, 5.431], [4.877, 4.37, 10.303], [3.995, 2.358, 6.5], [5.842, 6.102, 6.538], [2.51, 2.918, 6.108], [4.596, 0.791, 8.882], [2.429, 4.367, 11.179], [0.59, 2.769, 7.854], [10.373, 3.712, 5.557], [2.065, 9.683, 11.188], [10.183, 8.895, 5.208], [7.605, 9.261, 13.561], [4.337, 1.007, 10.437], [4.12, 5.74, 12.528], [9.826, 4.635, 21.97], [8.099, 3.288, 19.98], [8.108, 4.698, 18.571], [6.377, 6.058, 18.101], [1.077, 0.5, 22.263], [6.326, 8.408, 23.36], [2.822, 3.162, 23.362], [6.326, 9.882, 21.97], [9.782, 3.541, 18.038], [9.847, 2.102, 19.646], [6.325, 1.91, 21.777], [1.044, 0.759, 20.091], [2.808, 0.716, 18.222], [4.574, 1.865, 23.735], [1.076, 1.87, 23.735], [4.6, 0.79, 20.104], [6.332, 2.131, 19.646], [9.826, 3.164, 23.362], [2.827, 9.885, 21.976], [9.827, 7.463, 19.668], [6.323, 3.161, 23.362], [8.073, 8.564, 19.838], [1.076, 7.118, 23.736], [9.829, 8.413, 23.364], [4.543, 10.014, 18.35], [2.826, 1.912, 21.776], [1.513, 4.879, 16.219], [4.575, 0.498, 22.262], [4.573, 5.747, 22.255], [8.05, 9.993, 18.264], [6.329, 7.159, 21.773], [4.675, 6.008, 20.112], [8.072, 1.866, 23.733], [1.156, 9.928, 18.212], [9.776, 8.784, 18.043], [2.748, 2.084, 19.678], [8.077, 7.116, 23.729], [1.075, 5.752, 22.259], [6.332, 7.457, 19.657], [1.072, 4.312, 23.788], [9.896, 0.829, 18.051], [1.042, 3.316, 19.916], [2.435, 3.275, 17.914], [4.574, 4.307, 23.783], [0.998, 4.772, 18.454], [1.024, 6.016, 20.096], [9.832, 1.915, 21.778], [2.826, 8.411, 23.362], [6.324, 8.787, 18.039], [4.512, 3.264, 19.663], [8.027, 10.024, 16.098], [8.076, 0.753, 20.005], [8.074, 4.308, 23.784], [8.081, 6.014, 20.117], [9.828, 9.885, 21.975], [4.581, 8.528, 19.867], [6.477, 3.537, 18.033], [6.325, 4.632, 21.97], [2.864, 7.381, 19.638], [9.788, 6.063, 18.119], [4.577, 7.114, 23.728], [2.824, 7.162, 21.775], [9.836, 7.164, 21.776], [2.908, 8.634, 17.972], [8.074, 5.747, 22.257], [1.108, 8.506, 19.762], [2.822, 4.635, 21.973], [8.075, 0.497, 22.262], [4.578, 9.555, 23.787], [8.074, 9.557, 23.788], [1.078, 9.561, 23.792], [4.743, 4.799, 18.398], [2.074, 9.737, 13.482], [0.265, 1.644, 16.056], [4.916, 7.791, 15.758], [4.609, 10.177, 16.332], [10.235, 2.976, 14.213], [4.269, 4.27, 16.412], [5.392, 1.722, 16.049], [5.873, 1.598, 12.104], [1.064, 9.917, 16.188], [1.749, 3.595, 13.527], [6.3, 0.869, 18.08], [2.898, 5.863, 18.28], [9.436, 0.533, 14.136], [2.111, 1.333, 10.644], [6.213, 7.134, 13.065], [10.369, 7.565, 15.81]]}, "structure_after_r2SCAN": {"cell_angstrom": [10.5, 10.5, 29.0], "elements": "Si Si Si O O Si O Si O O O O O Si O Si O Si O O O Si O O Si O O O O O Si Si Si O Si Si O Si O O O O Si O Si O O O O O Si Si O O O Si Si O O O Si O O Si O O O O O O O O O O Hf O Hf Hf Hf O O Hf O O O O O O Hf Hf O Hf Hf O O Hf Hf O O Hf Hf Hf O O O Hf O Hf O Hf Hf O O O O O Hf O O Hf O O O O O O O O O O Hf O O O O O Hf O O Hf O O O Hf Ca Ca Ra O O O Ca Ca O Ca O O O Ca O Ra", "tags": "0111111110000101010111011111001000110011111001111100000000010000100101112111222211211221122121221212212121112212111211221111212112112221212222211111111111111111", "positions_angstrom": [[6.223, 4.49, 6.577], [6.352, 4.368, 9.666], [8.459, 2.276, 10.432], [2.652, 2.276, 15.119], [8.814, 6.891, 12.807], [1.512, 5.57, 10.616], [0.974, 5.045, 9.208], [10.357, 7.123, 12.304], [10.364, 8.064, 10.979], [4.187, 0.811, 5.926], [7.568, 8.087, 6.028], [6.368, 3.982, 8.104], [7.666, 4.291, 5.829], [4.681, 7.261, 12.317], [9.73, 7.758, 7.509], [4.045, 4.345, 11.644], [4.166, 2.169, 8.12], [8.024, -0.033, 14.479], [9.373, 4.705, 7.763], [8.888, 2.101, 12.016], [0.995, 1.566, 12.56], [9.999, 1.854, 13.142], [4.89, 8.663, 6.381], [0.429, 5.652, 11.842], [7.556, 7.9, 12.551], [6.982, 5.829, 9.948], [7.412, 8.198, 10.968], [7.433, 0.696, 10.711], [3.679, 10.112, 8.22], [10.27, 10.38, 7.236], [7.601, 0.316, 9.144], [9.988, 9.17, 8.25], [6.169, 7.696, 6.837], [6.127, 0.39, 8.402], [6.434, 7.354, 9.977], [2.912, 3.478, 16.144], [9.416, 6.224, 5.479], [9.2, 7.764, 5.974], [9.758, 3.329, 10.111], [4.225, 3.062, 12.543], [3.832, 8.275, 13.183], [0.735, 7.741, 13.472], [1.341, 8.506, 10.378], [8.571, 9.499, 8.927], [10.389, 3.931, 8.776], [4.984, 7.486, 10.721], [8.519, 1.644, 8.863], [7.117, 3.258, 10.557], [2.146, 7.05, 10.38], [6.851, 1.03, 14.205], [9.216, 4.729, 6.133], [3.746, 9.859, 6.6], [6.428, 7.874, 8.46], [5.076, 3.48, 5.971], [2.205, 9.547, 6.059], [0.645, 10.102, 5.903], [0.906, 2.618, 6.234], [0.977, 9.071, 8.87], [0.717, 1.18, 5.431], [4.844, 4.409, 10.244], [3.995, 2.358, 6.5], [5.842, 6.102, 6.538], [2.51, 2.918, 6.108], [4.596, 0.791, 8.882], [2.454, 4.353, 11.183], [0.59, 2.769, 7.854], [10.373, 3.712, 5.557], [1.992, 9.649, 11.256], [10.183, 8.895, 5.208], [7.811, 9.174, 13.482], [4.362, 0.979, 10.438], [4.149, 5.723, 12.511], [10.021, 4.421, 21.756], [8.304, 3.091, 19.77], [8.31, 4.485, 18.355], [6.576, 5.849, 17.857], [1.272, 0.286, 22.049], [6.521, 8.194, 23.146], [3.017, 2.948, 23.148], [6.521, 9.668, 21.757], [9.984, 3.337, 17.801], [10.053, 1.917, 19.449], [6.52, 1.696, 21.563], [1.233, 0.558, 19.883], [2.992, 0.5, 18.021], [4.769, 1.651, 23.521], [1.271, 1.656, 23.521], [4.792, 0.583, 19.898], [6.516, 1.933, 19.451], [10.021, 2.95, 23.148], [3.022, 9.671, 21.762], [10.022, 7.254, 19.457], [6.518, 2.947, 23.148], [8.256, 8.354, 19.672], [1.271, 6.904, 23.522], [10.024, 8.199, 23.15], [4.745, 9.802, 18.15], [3.021, 1.698, 21.563], [1.749, 4.608, 15.926], [4.77, 0.284, 22.048], [4.768, 5.533, 22.041], [8.22, 9.816, 18.132], [6.524, 6.945, 21.559], [4.879, 5.775, 19.892], [8.267, 1.652, 23.519], [1.345, 9.699, 17.967], [9.95, 8.613, 17.896], [2.922, 1.866, 19.467], [8.272, 6.901, 23.515], [1.27, 5.538, 22.045], [6.528, 7.241, 19.439], [1.267, 4.098, 23.575], [10.07, 0.642, 17.879], [1.233, 3.137, 19.689], [2.578, 3.027, 17.688], [4.769, 4.093, 23.569], [1.188, 4.581, 18.193], [1.225, 5.802, 19.853], [10.027, 1.7, 21.564], [3.022, 8.197, 23.148], [6.529, 8.573, 17.848], [4.684, 3.048, 19.431], [8.226, 9.897, 15.974], [8.257, 0.56, 19.827], [8.269, 4.094, 23.57], [8.28, 5.799, 19.893], [10.023, 9.671, 21.761], [4.765, 8.295, 19.659], [6.673, 3.327, 17.848], [6.52, 4.418, 21.756], [3.047, 7.158, 19.422], [9.976, 5.876, 17.873], [4.772, 6.899, 23.515], [3.02, 6.948, 21.561], [10.031, 6.95, 21.562], [3.092, 8.417, 17.764], [8.27, 5.533, 22.044], [1.308, 8.291, 19.549], [3.018, 4.42, 21.76], [8.27, 0.283, 22.048], [4.773, 9.341, 23.573], [8.269, 9.343, 23.574], [1.273, 9.346, 23.578], [4.956, 4.578, 18.183], [1.988, 9.599, 13.668], [0.372, 1.543, 15.944], [4.705, 7.472, 15.678], [4.766, 9.982, 16.167], [10.192, 3.017, 14.23], [4.475, 3.948, 16.215], [5.476, 1.54, 15.91], [5.909, 1.578, 12.105], [1.179, 9.768, 15.957], [1.693, 3.697, 13.563], [6.484, 0.669, 17.902], [3.119, 5.648, 18.033], [9.525, 0.54, 14.046], [2.142, 1.273, 10.707], [6.191, 7.172, 13.051], [9.784, 7.524, 15.607]]}, "run_times": ["melt and quench of 2 cells with the learned potential PET-MAD, 64 runs (160 atoms): 3,443 to 6,582 s each on 4 vCPUs (AMD EPYC, Intel Xeon).", "r²SCAN relaxation, 127 runs (160 atoms): 231 to 2,718 s each on 16 vCPUs (AMD EPYC, Intel Xeon).", "HSE06 single point, 4 runs (160 atoms): 812 to 946 s each on 16 vCPUs (Intel Xeon)."]}